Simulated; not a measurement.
{"formula": "Ca2ZnO3", "space_group": "Immm", "property": "orbital make-up of the electronic states", "method": {"name": "r²SCAN, with Löwdin's projections of the states", "program": "our DFT code", "known_error": "In our tests on 61 crystals, our DFT code and VASP agreed within 0.05 eV on a centre and 1 point on a share nine times in ten, but another choice of orbitals often changes a share by 10 to 60% of itself, and typically moves a centre by 0.1 eV, or by 0.3 for an early metal's d and 0.7 for a metal's p."}, "notes": ["Our DFT code projects the states on free atoms' orbitals, made orthogonal by Löwdin's method, and our own script averages over energy, so counts and shares are approximate.", "A shell's centre is the mean energy of the middle 80% of its filled states, over all its element's atoms, and its marks are the means around their 10% and 90% points. Its count includes its share of the bonds, so a formally empty shell has one too.", "What a shell has below the lowest energy that is counted, as in the 2s bands of N, O and F, is left out, so its count can be short.", "In our tests against measurement (in arXiv:1505.05245 and arXiv:2007.11150), r²SCAN put the d states of Zn and Cd 1.6 to 3.2 eV too high.", "Energies are from the valence-band top, and states are counted down to −12 eV, or −17 for Zn 3d. A shell may have gaps between its marks, so its centre is a mean and needn't be a level. Weight in a distant band can pull a mark far out, and the centre too.", "The shares of the highest filled and the lowest empty state are means over any states that are degenerate with them. Those within 0.3 eV can differ, since a flatter band nearby can outweigh that state.", "The empty d shell of Ca is projected on for the shares, and not for the counts.", "The d shell of Ca is wide enough to take in part of the neighbours' states, so its weight in the filled states can be too high.", "The remaining notes are on the crystal's structure and ground state.", "The gap in r²SCAN is typically 20 to 30% too narrow, by our tests."], "caution": "Some of these results are doubtful; see the notes after them.", "values": {"filled_shells": {"Zn 3d": {"electrons_per_atom": 10.0, "centre_eV": -4.63, "lower_mark_eV": -4.9, "upper_mark_eV": -3.4}, "O 2p": {"electrons_per_atom": 5.4, "centre_eV": -1.47, "lower_mark_eV": -3.5, "upper_mark_eV": -0.3}}, "shares_within_0.3_eV_of_the_valence_band_top_percent": {"O 2p": 85, "Zn 3d": 10, "Ca 3d": 3, "the rest": 2}, "shares_within_0.3_eV_of_the_conduction_band_bottom_percent": {"O 2p": 11, "Ca 3d": 1, "the rest": 87}, "shares_of_the_highest_filled_state_percent": {"O 2p": 88, "Zn 3d": 10, "the rest": 2}, "shares_of_the_lowest_empty_state_percent": {"O 2p": 8, "Ca 3d": 1, "the rest": 91}}, "structure": {"cell": {"a": 3.251, "b": 4.703, "c": 9.702}, "sites": [["Ca", "4i", 0, 0, 0.3353], ["Zn", "2a", 0, 0, 0], ["O", "2d", 0.5, 0, 0.5], ["O", "4j", 0.5, 0, 0.1529]], "relaxed_in": "r²SCAN", "starting_structure": "a calculated one from the Alexandria database"}, "ground_state": {"method": "r²SCAN", "program": "our DFT code", "energy_above_hull_meV_per_atom": 90, "magnetic_order": "none"}, "notes_on_the_results": {"notes": ["The rest of the states lies in shells that aren't named, such as most elements' outer s, or in no orbital, as between the atoms. At the conduction-band bottom it is so large that the named shells are a poor description. Most metals' empty p shells aren't projected on, so their neighbours' counts and shares take in part of that weight.", "The remaining notes are on the crystal's structure and ground state.", "The crystal's relaxation began in space group C2/m with 6 atoms in the primitive cell, and ended within 0.03 Å of the higher symmetry of space group Immm."]}, "run_times": {"this_property": ["Our DFT code, r²SCAN single point with density of states, 2 runs (6 atoms, 288 k-points, 3,042-point k-mesh for the density of states): 11 to 12 s each on 16 vCPUs (AMD EPYC).", "Of these, the runs added for the analysis of the shells (methods run: r²SCAN) used 3.2 vCPU-minutes.", "Of these, the runs added for the analysis of the band edges (methods run: r²SCAN) used 2.9 vCPU-minutes.", "A calculation may also rest on runs that weren't added for it."]}}